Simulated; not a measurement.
{"formula": "Tb2Ti2O5S2", "space_group": "I4/mmm", "property": "point defect", "of": {"defect": "O vacancy", "site": ["O", "8g", 0, 0.5, 0.099]}, "method": {"name": "HSE06 supercell at one k-point, with the atoms held where r²SCAN left them after a search in PBEsol, and corrected for its size", "program": "VASP 6.6.1, with our DFT code for the band gap and the permittivities, and pydefect 0.10.1 for the correction", "known_error": "Seven anion vacancies' levels were 0.5 eV from measured ones on average."}, "notes": ["The remaining notes are on the crystal's structure and ground state.", "Tb is calculated as trivalent, with its 4f electrons held in the core, so their moment and levels are left out. Its PAW file is pslibrary's, regenerated with an added f projector that was set by agreement with VASP.", "Tb's filled 4f level can really lie above the anions' bands, and narrow the gap greatly."], "caution": "Some of these results are doubtful; see the notes after them.", "values": {"host_band_gap_eV": 1.89, "stable_charges": [2, 1, 0], "further_charges_may_be_stable": true, "transition_levels": [{"charges": "+2/+1", "above_valence_band_eV": 1.37, "below_conduction_band_eV": 0.52}, {"charges": "+1/0", "above_valence_band_eV": 1.81, "below_conduction_band_eV": 0.08}]}, "structure": {"cell": {"a": 3.778, "c": 22.951}, "sites": [["Tb", "4e", 0, 0, 0.3339], ["Ti", "4e", 0, 0, 0.0783], ["O", "2a", 0, 0, 0], ["O", "8g", 0, 0.5, 0.099], ["S", "4e", 0, 0, 0.2046]], "relaxed_in": "r²SCAN", "starting_structure": "a measured one from the Crystallography Open Database"}, "ground_state": {"method": "r²SCAN", "program": "our DFT code", "energy_above_hull_meV_per_atom": 0, "magnetic_order_without_4f_moments": "none"}, "notes_on_the_results": {"notes": ["Charges from +2 to 0 were calculated, in a supercell of 99 atoms whose images lie 11.3 Å apart. There, at one mean-value k-point, away from Γ, VASP relaxed seven defect structures with PBEsol, and then, with r²SCAN, the best at each charge that the defect held. A relaxation stops, often at its first step in the second functional, once it is predicted to gain under 4 meV more in the first or 8 meV in the second, and that gain is counted. One that runs out of steps may have up to 50 meV left. The size correction (after Kumagai and Oba) uses a static permittivity of 24 to 42 by axis. Of two sites it is on the one that is lowest at a charge of +2, by 0.01 eV in PBEsol. Its other charges were started only there, and on another site its levels may differ.", "VASP then ran HSE06 on three of the defect's structures and on the perfect cell, with the atoms held. Those are the states that were stable in r²SCAN or might become so, and the hybrid hasn't tested any other charge. The valence-band top is the perfect cell's highest level, moved by r²SCAN's step from its k-point to the true top, and the gap of 1.9 eV is HSE06's by our DFT code. The 4f electrons of Tb are held in the core, so any band edge, level or trapping that they would bring is left out.", "As the Fermi level rises through the gap, the defect's charge goes from +2 to +1, then 0. (+2/+1) lies 1.37 eV above the valence-band top and 0.52 eV below the conduction-band bottom. (+1/0) lies 1.81 eV above the valence-band top and 0.08 eV below the conduction-band bottom. No negative state was found to be stable in the gap.", "Counting from the valence-band top, the study from r²SCAN's energies, in the same gap, has (+2/0) at 1.51 eV.", "At a charge of +2, its 2 nearest Ti (at first 1.95 Å away) move about 0.15 Å outwards. At a charge of +1, with one unpaired electron and 65% of the atoms' spin on one Ti, its 2 nearest Ti (at first 1.95 Å away) move about 0.1 Å outwards. At a charge of 0, its 2 nearest Ti (at first 1.95 Å away) move about 0.05 Å outwards.", "No run was made at a negative charge, since the search stops where PBEsol shows no level of the defect's own for more electrons, so such a state isn't ruled out.", "The remaining notes are on the crystal's structure and ground state.", "At its size, the gap in r²SCAN is typically 20 to 40% too narrow, by our tests, and can be under half the real one."]}, "run_times": {"this_property": ["Our DFT code, r²SCAN single point (11 atoms, 72 k-points): 11 s on 4 vCPUs (AMD EPYC).", "Our DFT code, HSE06 single point with band energies (11 atoms, 147 k-points, bands at 1 k-point): 84 s on 16 vCPUs (AMD EPYC).", "Our DFT code, r²SCAN single point with band energies (11 atoms, 144 k-points, bands at 4 k-points): 11 s on 4 vCPUs (AMD EPYC).", "Our DFT code, r²SCAN DFPT Γ-point phonons, permittivity and Born charges with their ground state (11 atoms, 128 k-points, 512-point k-mesh for the field's response in a reduced basis, 1,536-point k-mesh for the sum of the electric susceptibility): 8.1 min on 16 vCPUs (AMD EPYC).", "pydefect, finite-size charge corrections, 10 runs: 2 to 8 s each on 4 vCPUs (AMD EPYC), summing to 31 s.", "Its runs, timed or not, include those on the perfect crystal, and the semilocal search for the defect's structures."]}}